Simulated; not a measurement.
{"formula": "Sn5S6", "space_group": "C2/m", "property": "shifts of the vibrations at Γ with pressure", "method": {"name": "harmonic modes at Γ, from force constants by displacements in r²SCAN+rVV10, in cells with 2% less and more volume, with the shape and atoms relaxed", "program": "The DFT code, with our own scripts for the modes and their slopes", "known_error": "In our only test on a metal, Sb, the slope was nearly twice the measured one, while in 14 insulators without moments, half of 62 measured slopes, all under 10 cm⁻¹ per GPa, were met within 0.4."}, "notes": ["A Grüneisen parameter is −d ln ν/d ln V, and a slope is that times the frequency over the bulk modulus, both at zero pressure and 0 K.", "In our tests, two codes' Grüneisen parameters differed by up to 0.15 for lines above 170 cm⁻¹, and mostly by up to 0.4 for those from 90 to 150, and none under 90 was compared. For a line near 90 cm⁻¹ that pressure softens fast, they were −5.9 and −4.4.", "In our tests on 20 non-magnetic metals in r²SCAN, 1.5 times the k-points along each axis changed the highest line's Grüneisen parameter by 3% or less in 18, and by 10 and 14% in the other two.", "The cell's angles change too, so the axes' changes needn't add up to the volume's.", "The k-points can move a metal's low modes far: in our tests a denser mesh raised one by half in one metal, and made a large imaginary one real in another.", "The values leave out spin–orbit coupling."], "caution": "Some of these results are doubtful; see the notes after them.", "values": {"highest_mode_slope_cm-1_per_GPa": 5.7, "highest_mode_gruneisen_parameter": 1.2, "least_gruneisen_parameter_of_modes_from_50_cm-1": -0.24, "modes": [{"frequency_cm-1": 68, "symmetry": "Bg", "allowed_in": "Raman", "gruneisen_parameter": 2.4, "slope_cm-1_per_GPa": 3.5, "kinetic_energy_and_motion": "Sn 98%"}, {"frequency_cm-1": 68, "symmetry": "Bu", "allowed_in": "infrared", "gruneisen_parameter": 2.1, "slope_cm-1_per_GPa": 3.1, "kinetic_energy_and_motion": "Sn 98%"}, {"frequency_cm-1": 75, "symmetry": "Bu", "allowed_in": "infrared", "gruneisen_parameter": 2.4, "slope_cm-1_per_GPa": 3.9, "kinetic_energy_and_motion": "Sn 96%"}, {"frequency_cm-1": 76, "symmetry": "Au", "allowed_in": "infrared", "gruneisen_parameter": 2.7, "slope_cm-1_per_GPa": 4.5, "kinetic_energy_and_motion": "Sn 96%"}, {"frequency_cm-1": 77, "symmetry": "Bg", "allowed_in": "Raman", "gruneisen_parameter": 3.3, "slope_cm-1_per_GPa": 5.5, "kinetic_energy_and_motion": "Sn 99%"}, {"frequency_cm-1": 80, "symmetry": "Bg", "allowed_in": "Raman", "gruneisen_parameter": 3.3, "slope_cm-1_per_GPa": 5.8, "kinetic_energy_and_motion": "Sn 96%"}, {"frequency_cm-1": 82, "symmetry": "Ag", "allowed_in": "Raman", "gruneisen_parameter": 0.7, "slope_cm-1_per_GPa": 1.2, "kinetic_energy_and_motion": "Sn 96%"}, {"frequency_cm-1": 89, "symmetry": "Bu", "allowed_in": "infrared", "gruneisen_parameter": 4.2, "slope_cm-1_per_GPa": 8.1, "kinetic_energy_and_motion": "Sn 65%, S 35%"}, {"frequency_cm-1": 91, "symmetry": "Bu", "allowed_in": "infrared", "gruneisen_parameter": 4.6, "slope_cm-1_per_GPa": 9.1, "kinetic_energy_and_motion": "S 55%, Sn 45%; stretches Sn–S"}, {"frequency_cm-1": 98, "symmetry": "Au", "allowed_in": "infrared", "gruneisen_parameter": 1.3, "slope_cm-1_per_GPa": 2.8, "kinetic_energy_and_motion": "Sn 65%, S 35%"}, {"frequency_cm-1": 99, "symmetry": "Bg", "allowed_in": "Raman", "gruneisen_parameter": 3.8, "slope_cm-1_per_GPa": 8.2, "kinetic_energy_and_motion": "S 55%, Sn 45%"}, {"frequency_cm-1": 113, "symmetry": "Au", "allowed_in": "infrared", "gruneisen_parameter": 2.1, "slope_cm-1_per_GPa": 5.2, "kinetic_energy_and_motion": "S 72%, Sn 28%"}, {"frequency_cm-1": 114, "symmetry": "Bu", "allowed_in": "infrared", "gruneisen_parameter": 1.8, "slope_cm-1_per_GPa": 4.6, "kinetic_energy_and_motion": "S 87%"}, {"frequency_cm-1": 115, "symmetry": "Ag", "allowed_in": "Raman", "gruneisen_parameter": 2.8, "slope_cm-1_per_GPa": 7.0, "kinetic_energy_and_motion": "Sn 68%, S 32%"}, {"frequency_cm-1": 136, "symmetry": "Bg", "allowed_in": "Raman", "gruneisen_parameter": 1.7, "slope_cm-1_per_GPa": 5.0, "kinetic_energy_and_motion": "S 80%, Sn 20%; stretches Sn–S"}, {"frequency_cm-1": 146, "symmetry": "Ag", "allowed_in": "Raman", "gruneisen_parameter": 3.2, "slope_cm-1_per_GPa": 10.3, "kinetic_energy_and_motion": "S 87%; stretches Sn–S"}, {"frequency_cm-1": 147, "symmetry": "Bu", "allowed_in": "infrared", "gruneisen_parameter": 1.2, "slope_cm-1_per_GPa": 4.0, "kinetic_energy_and_motion": "S 60%, Sn 40%; stretches Sn–S"}, {"frequency_cm-1": 156, "symmetry": "Bg", "allowed_in": "Raman", "gruneisen_parameter": 1.8, "slope_cm-1_per_GPa": 6.0, "kinetic_energy_and_motion": "S 63%, Sn 37%; stretches Sn–S"}, {"frequency_cm-1": 156, "symmetry": "Au", "allowed_in": "infrared", "gruneisen_parameter": 0.5, "slope_cm-1_per_GPa": 1.5, "kinetic_energy_and_motion": "S 69%, Sn 31%; stretches Sn–S"}, {"frequency_cm-1": 160, "symmetry": "Bu", "allowed_in": "infrared", "gruneisen_parameter": 2.0, "slope_cm-1_per_GPa": 7.0, "kinetic_energy_and_motion": "Sn 59%, S 41%"}, {"frequency_cm-1": 171, "symmetry": "Ag", "allowed_in": "Raman", "gruneisen_parameter": 1.02, "slope_cm-1_per_GPa": 3.8, "kinetic_energy_and_motion": "S 83%, Sn 17%"}, {"frequency_cm-1": 173, "symmetry": "Bu", "allowed_in": "infrared", "gruneisen_parameter": -0.24, "slope_cm-1_per_GPa": -0.9, "kinetic_energy_and_motion": "S 90%"}, {"frequency_cm-1": 175, "symmetry": "Au", "allowed_in": "infrared", "gruneisen_parameter": -0.04, "slope_cm-1_per_GPa": -0.1, "kinetic_energy_and_motion": "S 94%"}, {"frequency_cm-1": 185, "symmetry": "Ag", "allowed_in": "Raman", "gruneisen_parameter": 1.41, "slope_cm-1_per_GPa": 5.7, "kinetic_energy_and_motion": "S 99%; stretches Sn–S"}, {"frequency_cm-1": 188, "symmetry": "Bg", "allowed_in": "Raman", "gruneisen_parameter": 0.92, "slope_cm-1_per_GPa": 3.8, "kinetic_energy_and_motion": "S 96%; stretches Sn–S"}, {"frequency_cm-1": 203, "symmetry": "Ag", "allowed_in": "Raman", "gruneisen_parameter": 0.48, "slope_cm-1_per_GPa": 2.1, "kinetic_energy_and_motion": "S 96%"}, {"frequency_cm-1": 208, "symmetry": "Au", "allowed_in": "infrared", "gruneisen_parameter": 1.52, "slope_cm-1_per_GPa": 6.9, "kinetic_energy_and_motion": "S 100%; stretches Sn–S"}, {"frequency_cm-1": 210, "symmetry": "Bu", "allowed_in": "infrared", "gruneisen_parameter": 0.32, "slope_cm-1_per_GPa": 1.5, "kinetic_energy_and_motion": "S 78%, Sn 22%"}, {"frequency_cm-1": 212, "symmetry": "Bg", "allowed_in": "Raman", "gruneisen_parameter": 1.42, "slope_cm-1_per_GPa": 6.6, "kinetic_energy_and_motion": "S 100%; stretches Sn–S"}, {"frequency_cm-1": 219, "symmetry": "Ag", "allowed_in": "Raman", "gruneisen_parameter": 1.2, "slope_cm-1_per_GPa": 5.7, "kinetic_energy_and_motion": "S 99%; stretches Sn–S"}], "bulk_modulus_GPa": 46, "percent_change_of_axes_for_1_percent_of_volume": {"a": 0.4, "b": 0.2, "c": 0.34}}, "structure": {"cell": {"a": 6.912, "b": 11.819, "c": 6.898, "beta": 108.46}, "sites": [["Sn", "2a", 0, 0, 0], ["Sn", "4g", 0, 0.3348, 0], ["Sn", "4h", 0, 0.164, 0.5], ["S", "4i", 0.2309, 0, 0.7343], ["S", "8j", 0.2372, 0.1715, 0.2404]], "relaxed_in": "r²SCAN+rVV10", "starting_structure": "a calculated one from the Alexandria database"}, "ground_state": {"method": "r²SCAN+rVV10", "program": "dft", "energy_above_hull_meV_per_atom": 91, "magnetic_order": "none"}, "notes_on_the_results": {"notes": ["If it's really a metal, free electrons largely hide the infrared lines.", "A separate calculation of its harmonic spectrum, by frozen waves, found no imaginary mode at its own wavevectors.", "The remaining notes are on the crystal's structure and ground state.", "Started from a learned potential's guess instead, DFT relaxes the crystal into another form, with space group C2/m and 25.90 Å³ per atom, which is 16 meV per atom lower, and which the energy above the hull doesn't count."]}, "run_times": {"this_property": ["r²SCAN+rVV10 relaxation in a fixed cell, 9 runs (11 atoms, 360 k-points): from 17 s (4 steps) to 54 s (5 steps) on 16 vCPUs, summing to 5.7 min.", "r²SCAN+rVV10 finite-difference Γ-point phonons with their ground state, 3 runs (11 atoms, 360 k-points): 15 to 16 min each on 16 vCPUs (Intel Xeon), summing to 47 min.", "Together these used 14 vCPU-hours."]}}